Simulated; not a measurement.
{"formula": "CoSO4", "space_group": "Cmcm", "property": "infrared spectrum", "method": {"name": "r²SCAN+U (U = 2.3 eV on Co), from the harmonic vibrations at Γ and the Born charges, with those charges from Berry phases, and with the electronic permittivity in HSE06", "program": "dft", "known_error": "In our tests of r²SCAN on 200 measured infrared and Raman lines of 41 crystals, half of the frequencies were within 1.6% and nine in ten within 7%, soft ones worst, but no intensity was compared with a measurement; none of those tests was on a magnet."}, "notes": ["In our tests HSE06's electronic permittivity was 5% below the measured one in MnO, and 7 to 25% below PBEsol+U's in four oxides.", "By symmetry, the optical modes are 5Ag + 4B1g + 2B2g + 4B3g, seen in Raman spectra alone; 5B1u + 6B2u + 4B3u, seen in infrared spectra alone; and 3Au, seen in neither.", "Only a few kinds of bond are examined in naming a mode's motion, so it may also stretch others.", "The lines are at their harmonic, transverse frequencies. Stability away from Γ wasn't calculated. Intensities are areas, averaged over directions and for a mole of the formula as it's written. A relative one has the largest as 100, and is null where symmetry forbids the line. Brackets give the direction of the field that is absorbed. Only the main shares of the kinetic energy are given.", "The remaining notes are on the crystal's structure and ground state.", "In our tests on oxides, the gap in r²SCAN with a U missed measured ones by 0.5 eV on average, and was about as often too wide as too narrow.", "r²SCAN+U can choose the wrong magnetic order, or give one to a crystal that really has none."], "structure": {"cell": {"a": 5.19, "b": 7.905, "c": 6.536}, "sites": [["Co", "4a", 0, 0, 0], ["S", "4c", 0, 0.3508, 0.25], ["O", "8f", 0, 0.2503, 0.0624], ["O", "8g", 0.2348, 0.4616, 0.25]], "relaxed_in": "r²SCAN+U (U = 2.3 eV on Co)", "starting_structure": "a calculated one from the Materials Project"}, "values": {"infrared_active_lines": 15, "strongest_line_cm-1": 1002, "its_intensity_km_per_mol": 1262, "total_intensity_km_per_mol": 4141, "highest_polar_longitudinal_frequency_cm-1": 1254, "lines": [{"frequency_cm-1": 99, "symmetry": "B1g", "relative_intensity": null, "raman_active": true, "kinetic_energy": "O 91%", "motion": "turns SO₄ groups"}, {"frequency_cm-1": 125, "symmetry": "Au", "relative_intensity": null, "raman_active": false, "kinetic_energy": "Co 96%"}, {"frequency_cm-1": 132, "symmetry": "B3u (∥ a)", "relative_intensity": 6, "raman_active": false, "kinetic_energy": "O 76%, Co 22%", "motion": "turns SO₄ groups"}, {"frequency_cm-1": 154, "symmetry": "B1u (∥ c)", "relative_intensity": 0, "raman_active": false, "kinetic_energy": "Co 67%, O 33%"}, {"frequency_cm-1": 159, "symmetry": "B3g", "relative_intensity": null, "raman_active": true, "kinetic_energy": "O 71%, S 29%", "motion": "shifts SO₄ groups"}, {"frequency_cm-1": 198, "symmetry": "Ag", "relative_intensity": null, "raman_active": true, "kinetic_energy": "O 70%, S 30%", "motion": "shifts SO₄ groups"}, {"frequency_cm-1": 206, "symmetry": "B3u (∥ a)", "relative_intensity": 15, "raman_active": false, "kinetic_energy": "O 59%, Co 38%", "motion": "stretches Co–O"}, {"frequency_cm-1": 213, "symmetry": "B1u (∥ c)", "relative_intensity": 5, "raman_active": false, "kinetic_energy": "Co 63%, O 24%"}, {"frequency_cm-1": 221, "symmetry": "Au", "relative_intensity": null, "raman_active": false, "kinetic_energy": "O 96%", "motion": "turns SO₄ groups"}, {"frequency_cm-1": 229, "symmetry": "B1g", "relative_intensity": null, "raman_active": true, "kinetic_energy": "O 79%, S 21%", "motion": "shifts SO₄ groups"}, {"frequency_cm-1": 245, "symmetry": "B2u (∥ b)", "relative_intensity": 6, "raman_active": false, "kinetic_energy": "Co 88%"}, {"frequency_cm-1": 266, "symmetry": "B2g", "relative_intensity": null, "raman_active": true, "kinetic_energy": "O 100%", "motion": "turns SO₄ groups"}, {"frequency_cm-1": 302, "symmetry": "B2u (∥ b)", "relative_intensity": 9, "raman_active": false, "kinetic_energy": "Co 69%, O 23%"}, {"frequency_cm-1": 339, "symmetry": "B3g", "relative_intensity": null, "raman_active": true, "kinetic_energy": "O 90%", "motion": "turns SO₄ groups"}, {"frequency_cm-1": 348, "symmetry": "B1u (∥ c)", "relative_intensity": 8, "raman_active": false, "kinetic_energy": "O 69%, Co 30%", "motion": "turns SO₄ groups"}, {"frequency_cm-1": 449, "symmetry": "Ag", "relative_intensity": null, "raman_active": true, "kinetic_energy": "O 99%", "motion": "bends SO₄ groups"}, {"frequency_cm-1": 476, "symmetry": "B2u (∥ b)", "relative_intensity": 3, "raman_active": false, "kinetic_energy": "O 95%", "motion": "bends SO₄ groups"}, {"frequency_cm-1": 481, "symmetry": "Au", "relative_intensity": null, "raman_active": false, "kinetic_energy": "O 100%", "motion": "bends SO₄ groups"}, {"frequency_cm-1": 485, "symmetry": "B2g", "relative_intensity": null, "raman_active": true, "kinetic_energy": "O 100%", "motion": "bends SO₄ groups"}, {"frequency_cm-1": 587, "symmetry": "B3u (∥ a)", "relative_intensity": 4, "raman_active": false, "kinetic_energy": "O 71%, S 28%", "motion": "bends SO₄ groups"}, {"frequency_cm-1": 594, "symmetry": "B2u (∥ b)", "relative_intensity": 7, "raman_active": false, "kinetic_energy": "O 74%, S 26%", "motion": "bends SO₄ groups"}, {"frequency_cm-1": 595, "symmetry": "B1g", "relative_intensity": null, "raman_active": true, "kinetic_energy": "O 75%, S 25%", "motion": "bends SO₄ groups"}, {"frequency_cm-1": 596, "symmetry": "Ag", "relative_intensity": null, "raman_active": true, "kinetic_energy": "O 75%, S 25%", "motion": "bends SO₄ groups"}, {"frequency_cm-1": 670, "symmetry": "B1u (∥ c)", "relative_intensity": 11, "raman_active": false, "kinetic_energy": "O 75%, S 23%", "motion": "bends SO₄ groups"}, {"frequency_cm-1": 681, "symmetry": "B3g", "relative_intensity": null, "raman_active": true, "kinetic_energy": "O 84%, S 16%", "motion": "bends SO₄ groups"}, {"frequency_cm-1": 945, "symmetry": "B1g", "relative_intensity": null, "raman_active": true, "kinetic_energy": "O 54%, S 46%", "motion": "stretches S–O antisymmetrically"}, {"frequency_cm-1": 977, "symmetry": "B2u (∥ b)", "relative_intensity": 13, "raman_active": false, "kinetic_energy": "O 91%", "motion": "stretches S–O"}, {"frequency_cm-1": 983, "symmetry": "Ag", "relative_intensity": null, "raman_active": true, "kinetic_energy": "O 90%", "motion": "stretches S–O"}, {"frequency_cm-1": 1002, "symmetry": "B3u (∥ a)", "relative_intensity": 100, "raman_active": false, "kinetic_energy": "O 54%, S 46%", "motion": "stretches S–O antisymmetrically"}, {"frequency_cm-1": 1100, "symmetry": "Ag", "relative_intensity": null, "raman_active": true, "kinetic_energy": "O 65%, S 35%", "motion": "stretches S–O antisymmetrically"}, {"frequency_cm-1": 1110, "symmetry": "B2u (∥ b)", "relative_intensity": 76, "raman_active": false, "kinetic_energy": "O 66%, S 34%", "motion": "stretches S–O antisymmetrically"}, {"frequency_cm-1": 1160, "symmetry": "B1u (∥ c)", "relative_intensity": 64, "raman_active": false, "kinetic_energy": "O 59%, S 41%", "motion": "stretches S–O antisymmetrically"}, {"frequency_cm-1": 1233, "symmetry": "B3g", "relative_intensity": null, "raman_active": true, "kinetic_energy": "O 56%, S 44%", "motion": "stretches S–O antisymmetrically"}]}, "ground_state": {"method": "r²SCAN+U", "program": "dft", "energy_above_hull_meV_per_atom": 0, "magnetic_order": "antiferromagnetic"}, "notes_on_the_results": {"notes": ["The Born charges, as means over directions and each element's atoms, are 2.46 for Co, 3.98 for S and −1.61 for O. A line's dipole needn't follow from the mean Born charges, since their principal values run from −2.92 to −0.89 for O."]}, "run_times": {"this_property": ["r²SCAN+U finite-difference Γ-point phonons with their ground state (24 atoms, 36 k-points, spin-polarised): 19 min on 16 vCPUs (AMD EPYC).", "r²SCAN+U single point with Berry-phase polarisation, 3 runs (24 atoms, 60 k-points, spin-polarised): 89 s to 3.0 min each on 4 vCPUs (AMD EPYC), summing to 7.5 min.", "r²SCAN+U single point with Berry-phase polarisation, 11 runs (24 atoms, 60 k-points, spin-polarised): 66 s to 3.2 min each on 16 vCPUs, summing to 23 min.", "HSE06 single point (24 atoms, 12 k-points, spin-polarised): 85 s on 16 vCPUs (AMD EPYC).", "HSE06 DFPT permittivity and Born charges with their ground state (24 atoms, 12 k-points, spin-polarised): 11 min on 16 vCPUs (AMD EPYC).", "Together these used 15 vCPU-hours."]}}